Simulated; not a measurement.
{"formula": "Ba2HfTiN4", "space_group": "P4mm", "property": "electric field gradients and quadrupole couplings", "method": {"name": "r²SCAN", "program": "dft", "known_error": "In our tests on 74 crystals, 83 quadrupole couplings of various elements lay typically 10% from the measured ones, and within 25% four times in five, though small ones can be far off."}, "notes": ["The gradients are for atoms at rest. Vzz is the tensor's principal value of largest size. A coupling is the size of eQVzz/h, for the isotope's tabulated quadrupole moment Q (Stone, IAEA, INDC(NDS)-0833, 2021). A site's number counts its element's sites in the structure's order.", "Spin–orbit coupling is left out, which can move the gradients at and beside Hf. In our tests it moved some heavy elements' by next to nothing, and Bi's in Bi₂Se₃ by over half.", "The remaining notes are on the crystal's structure and ground state.", "The gap in r²SCAN is typically 20 to 30% too narrow, by our tests."], "values": {"sites": {"Ba1": {"Vzz_1e21_V_per_m2": 8.23, "asymmetry": 0.0, "isotope": "137Ba", "quadrupole_coupling_size_MHz": 46.9, "highest_NQR_line_MHz": 23.5}, "Ba2": {"Vzz_1e21_V_per_m2": 15.0, "asymmetry": 0.0, "isotope": "137Ba", "quadrupole_coupling_size_MHz": 85.5, "highest_NQR_line_MHz": 42.8}, "Hf": {"Vzz_1e21_V_per_m2": 6.86, "asymmetry": 0.0, "isotope": "177Hf", "quadrupole_coupling_size_MHz": 559, "highest_NQR_line_MHz": 120}, "Ti": {"Vzz_1e21_V_per_m2": 0.05, "asymmetry": 0.0, "isotope": "49Ti", "quadrupole_coupling_size_MHz": 0.3, "highest_NQR_line_MHz": 0.064}, "N1": {"Vzz_1e21_V_per_m2": -1.61, "asymmetry": 0.0, "Vzz_axis": "along c (towards a neighbouring Hf)", "isotope": "14N", "quadrupole_coupling_size_MHz": 0.798, "highest_NQR_line_MHz": 0.599}, "N2": {"Vzz_1e21_V_per_m2": -1.64, "asymmetry": 0.0, "Vzz_axis": "along c (towards a neighbouring Ti)", "isotope": "14N", "quadrupole_coupling_size_MHz": 0.811, "highest_NQR_line_MHz": 0.608}, "N3": {"Vzz_1e21_V_per_m2": -1.42, "asymmetry": 0.42, "Vzz_axis": "at right angles to c", "isotope": "14N", "quadrupole_coupling_size_MHz": 0.7, "highest_NQR_line_MHz": 0.599}}}, "structure": {"cell": {"a": 4.055, "c": 8.242}, "sites": [["Ba", "1a", 0, 0, 0], ["Ba", "1b", 0.5, 0.5, 0.3194], ["Hf", "1a", 0, 0, 0.5911], ["Ti", "1b", 0.5, 0.5, 0.7571], ["N", "1a", 0, 0, 0.3499], ["N", "1b", 0.5, 0.5, 0.976], ["N", "2c", 0.5, 0, 0.6834]], "relaxed_in": "r²SCAN", "starting_structure": "a calculated one from the Open Quantum Materials Database"}, "ground_state": {"method": "r²SCAN", "program": "dft", "energy_above_hull_meV_per_atom": 6, "magnetic_order": "none"}, "notes_on_the_results": {"notes": ["By Löwdin's projections, N1's p orbital along the axis of Vzz holds 1.41 electrons, and the two across it 1.39 each on average; N2's p orbital along the axis of Vzz holds 1.36 electrons, and the two across it 1.38 each on average; N3's p orbital along the axis of Vzz holds 1.44 electrons, and the two across it 1.42 each on average. These counts move charge from anions to cations, so they compare only between sites with like neighbours, and to about 0.03 electron. In our tests an imbalance of under 0.2 electron followed the gradient poorly."]}, "run_times": {"this_property": ["r²SCAN single point with electric field gradients (8 atoms, 294 k-points): 11 s on 4 vCPUs (AMD EPYC).", "r²SCAN single point (8 atoms, 294 k-points): 13 s on 4 vCPUs (AMD EPYC).", "Together these used 96 vCPU-seconds."]}}